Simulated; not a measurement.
{"material": "amorphous In₅₆Al₂₄Si₂₀ oxide", "family": "amorphous oxide semiconductors", "design": {"base": "In", "second": "Al", "second_percent": 24, "third": "Si", "third_percent": 20, "fourth": null, "fourth_percent": 0}, "nominal_atomic_percent": {"Al": 9.23, "In": 21.54, "O": 61.54, "Si": 7.69}, "method": "One cell of this glass, which learned potentials quenched from the melt and DFT then relaxed. One cell's values scatter about the glass's. Springs kept the hot anions from pairing. So fast a quench leaves more disorder than a real glass has, and the composition may really crystallise or unmix. VASP then calculated the cells in r²SCAN+rVV10 at one k-point, without spin. A cell counts as relaxed if no force is over 0.15 eV/Å. A learned potential proposes how the ions follow a strain or a field, and directions in which it slides are pinned. That can leave one cell's modulus a fifth too high. The moduli are Voigt's averages, an upper bound. Neighbours are counted within 1.32 times the cation's usual distance to its three nearest anions, and their means are over the cations. The mean bond length averages each kind of bond's median. The formation energy is from the elements' crystals and molecules, whose runs had their own cutoff and k-meshes, with no correction. The electrons' responses are plain r²SCAN's. The spectrum is of independent electrons on a finer mesh, with the empty bands raised by HSE06's shift. Tauc's line is fitted where α is 30,000 to 200,000 per cm, and no gap is given where it ends well below the cells' lowest transitions. The index is at 633 nm, from ε∞ in a finite field, with that spectrum's dispersion.", "check_against_measurements": {"summary": "Against measurements on dense films and bulk glasses of oxides and oxynitrides, this method's mean error, and its root-mean-square error in a change, were: density 1% low and 5% (45 cases); Young's modulus 18% low and 21% (29 cases); index 1% high and 3% (34 cases); dielectric constant κ 3% low and 37% (76 cases); Tauc gap 13% low and 23% (31 cases, and 1 with no value). Over amorphous materials of all sorts, they were 1% high and 2% for 50 bond lengths, and 1% high and 13% for 53 coordination numbers. No formation energy or thermal conductivity was compared.", "properties": {"density": {"bar": "met", "least_change_taken_as_resolved": "12%"}, "Young's modulus": {"bar": "missed, with an error in a change of 21% (23% among films), against a bar of 11% and 64% for predicting no change", "least_change_taken_as_resolved": "26%"}, "refractive index": {"bar": "missed, with an error in a change of 4.1% among films, against a bar of 3.5% and 19% for predicting no change", "least_change_taken_as_resolved": "7%"}, "dielectric constant κ": {"bar": "missed, with an error in a change of 37% (45% among films), against a bar of 15% and 90% for predicting no change", "least_change_taken_as_resolved": "57%"}, "mean bond length": {"bar": "missed, with an error in a change of 2.7% among films, against a bar of 2% and 22% for predicting no change", "least_change_taken_as_resolved": "4%"}, "mean coordination number": {"bar": "missed, with an error in a change of 13% (15% among films), against a bar of 10% and 69% for predicting no change", "least_change_taken_as_resolved": "17%"}}}, "atoms_in_the_cell": {"Al": 9, "In": 21, "O": 61, "Si": 8}, "density_g_per_cm3": 5.08, "youngs_modulus_gpa": 96.056, "mean_coordination": 5.053, "mean_bond_length_angstrom": 1.995, "formation_energy_ev_per_atom": -2.385, "static_dielectric_constant": 11.337, "refractive_index": 1.857, "bulk_modulus_gpa": 84.506, "shear_modulus_gpa": 36.647, "electronic_dielectric_constant": 3.34, "hse06_gap_between_levels_at_gamma_ev": 3.156, "failures": [], "structure_from_the_learned_potential": {"cubic_cell_side_angstrom": 10.84, "positions_angstrom": {"Al": [[6.535, 3.07, 2.482], [5.477, 0.794, 0.51], [5.674, 3.821, 9.927], [0.168, 4.549, 10.431], [5.206, 2.02, 7.4], [3.706, 4.872, 8.417], [8.334, 2.174, 7.991], [3.299, 9.221, 10.778], [10.303, 9.12, 4.734]], "In": [[8.162, 6.359, 4.224], [1.25, 5.152, 4.435], [6.654, 5.861, 1.271], [5.296, 6.491, 6.014], [2.097, 8.361, 6.385], [4.335, 8.009, 3.361], [9.575, 3.917, 2.724], [6.827, 9.266, 5.055], [3.109, 5.746, 0.978], [5.202, 7.576, 9.368], [8.113, 5.249, 8.229], [0.368, 1.005, 9.836], [10.579, 2.798, 6.034], [0.55, 7.804, 9.914], [8.738, 0.444, 2.949], [2.972, 2.549, 10.559], [0.952, 10.417, 1.853], [7.456, 3.312, 5.444], [5.155, 0.975, 4.035], [8.252, 2.588, 0.1], [8.57, 10.129, 10.448]], "O": [[7.474, 4.673, 3.006], [1.051, 7.189, 7.9], [4.81, 6.379, 2.119], [2.569, 10.223, 6.904], [4.4, 10.296, 0.674], [8.281, 9.783, 7.293], [9.654, 1.079, 7.024], [2.377, 0.776, 9.246], [2.983, 1.99, 3.812], [4.906, 3.626, 8.096], [1.942, 6.309, 2.808], [7.361, 3.44, 9.175], [0.846, 3.353, 3.177], [1.153, 5.971, 0.03], [7.279, 0.299, 4.381], [1.627, 2.203, 6.15], [10.714, 8.087, 2.209], [2.032, 4.71, 8.168], [3.728, 7.518, 0.001], [2.981, 3.685, 1.63], [10.562, 10.481, 3.618], [6.405, 3.821, 0.812], [8.584, 7.201, 7.912], [6.222, 7.336, 4.291], [6.901, 1.908, 6.98], [10.379, 5.225, 8.874], [0.272, 5.094, 6.294], [9.509, 8.125, 10.761], [9.634, 4.161, 0.618], [10.308, 10.029, 8.913], [1.003, 3.013, 10.201], [0.821, 7.943, 4.593], [8.957, 3.598, 7.124], [8.398, 9.506, 1.773], [4.735, 0.533, 8.097], [1.949, 1.375, 1.509], [9.244, 2.714, 4.493], [10.763, 9.556, 6.352], [10.094, 5.592, 3.828], [8.288, 6.905, 1.992], [5.545, 1.584, 2.078], [7.108, 5.342, 6.094], [8.745, 8.369, 4.653], [4.263, 1.965, 5.915], [5.956, 2.929, 4.147], [4.339, 6.397, 7.856], [6.997, 8.802, 9.4], [1.537, 9.364, 0.048], [9.244, 1.642, 9.408], [2.344, 8.882, 2.634], [4.883, 9.788, 4.275], [3.962, 4.619, 10.17], [6.281, 8.253, 6.924], [4.938, 2.14, 10.307], [10.19, 0.36, 0.735], [8.207, 2.272, 2.156], [6.43, 5.841, 9.903], [3.479, 7.297, 5.23], [2.992, 4.29, 5.173], [7.151, 0.69, 10.825], [3.648, 9.224, 9.024]], "Si": [[9.205, 8.122, 1.529], [3.332, 10.648, 8.254], [2.928, 2.683, 5.348], [2.158, 2.626, 2.538], [1.253, 7.74, 3.019], [7.577, 8.439, 7.912], [0.734, 5.544, 7.768], [9.82, 10.348, 7.375]]}}, "structure_relaxed_by_dft": {"cubic_cell_side_angstrom": 10.801, "positions_angstrom": {"Al": [[6.501, 3.061, 2.458], [5.46, 0.801, 0.473], [5.67, 3.842, 9.871], [0.156, 4.557, 10.404], [5.208, 1.991, 7.4], [3.675, 4.846, 8.368], [8.327, 2.16, 7.947], [3.268, 9.193, 10.721], [10.274, 9.068, 4.737]], "In": [[8.13, 6.331, 4.224], [1.282, 5.159, 4.436], [6.631, 5.85, 1.256], [5.245, 6.409, 5.97], [2.105, 8.312, 6.38], [4.32, 7.973, 3.337], [9.545, 3.892, 2.724], [6.784, 9.225, 5.067], [3.088, 5.738, 0.962], [5.162, 7.549, 9.298], [8.09, 5.232, 8.166], [0.386, 1.003, 9.81], [10.56, 2.76, 5.981], [0.51, 7.818, 9.857], [8.731, 0.514, 3.054], [2.968, 2.559, 10.51], [0.944, 10.389, 1.868], [7.423, 3.27, 5.404], [5.124, 0.965, 4.012], [8.241, 2.589, 0.088], [8.536, 10.104, 10.444]], "O": [[7.456, 4.643, 3.014], [1.043, 7.147, 7.875], [4.792, 6.336, 2.116], [2.585, 10.205, 6.809], [4.385, 10.267, 0.622], [8.239, 9.756, 7.278], [9.648, 1.06, 6.992], [2.371, 0.802, 9.163], [3.001, 1.994, 3.803], [4.893, 3.618, 8.044], [1.924, 6.276, 2.773], [7.352, 3.43, 9.12], [0.853, 3.338, 3.194], [1.129, 5.988, 0.018], [7.227, 0.312, 4.428], [1.647, 2.2, 6.14], [10.666, 8.081, 2.215], [2.002, 4.652, 8.151], [3.725, 7.504, 0.007], [2.974, 3.686, 1.622], [10.547, 10.452, 3.653], [6.376, 3.822, 0.801], [8.585, 7.189, 7.887], [6.196, 7.299, 4.289], [6.891, 1.873, 6.959], [10.313, 5.188, 8.837], [0.274, 5.053, 6.262], [9.444, 8.113, 10.749], [9.583, 4.182, 0.63], [10.278, 9.973, 8.902], [0.991, 3.018, 10.198], [0.824, 7.89, 4.582], [8.937, 3.574, 7.048], [8.366, 9.526, 1.823], [4.753, 0.488, 8.087], [1.958, 1.368, 1.505], [9.216, 2.586, 4.44], [10.736, 9.482, 6.358], [10.06, 5.56, 3.831], [8.228, 6.906, 2.016], [5.529, 1.565, 2.053], [7.077, 5.303, 6.088], [8.706, 8.345, 4.654], [4.269, 1.932, 5.915], [5.906, 2.928, 4.119], [4.268, 6.381, 7.804], [6.96, 8.765, 9.39], [1.513, 9.357, 0.052], [9.255, 1.663, 9.358], [2.344, 8.852, 2.623], [4.853, 9.744, 4.254], [3.944, 4.617, 10.118], [6.243, 8.187, 6.929], [4.929, 2.156, 10.242], [10.153, 0.393, 0.748], [8.162, 2.262, 2.131], [6.397, 5.808, 9.83], [3.442, 7.237, 5.185], [3.035, 4.291, 5.178], [7.122, 0.716, 10.711], [3.561, 9.164, 8.951]], "Si": [[9.147, 8.126, 1.561], [3.317, 10.61, 8.187], [2.954, 2.678, 5.343], [2.164, 2.621, 2.533], [1.249, 7.712, 3.004], [7.546, 8.406, 7.903], [0.717, 5.506, 7.742], [9.791, 10.292, 7.362]]}}, "run_times": ["melt and quench on the learned potential PET-MAD-S 1.6 (with VASP's single points, to correct its pressure), 6 runs (96 to 99 atoms): 2,332 to 4,196 s each on 16 vCPUs (AMD EPYC, Intel Xeon).", "r²SCAN+rVV10 relaxation in VASP, 6 runs (96 to 99 atoms): 728 to 4,050 s each on 16 vCPUs (AMD EPYC, Intel Xeon).", "r²SCAN response to a field in VASP, 4 runs (96 to 99 atoms): 1,357 to 3,162 s each on 16 vCPUs (AMD EPYC, Intel Xeon).", "r²SCAN+rVV10 force constants in VASP, 4 runs (96 to 99 atoms): 446 to 1,304 s each on 16 vCPUs (AMD EPYC).", "r²SCAN+rVV10 elastic constants in VASP, 6 runs (96 to 99 atoms): 1,106 to 1,708 s each on 16 vCPUs (AMD EPYC, Intel Xeon).", "HSE06 levels in VASP, 4 runs (96 to 99 atoms): 187 to 370 s each on 16 vCPUs (AMD EPYC).", "r²SCAN optical spectrum in VASP, 4 runs (96 to 99 atoms): 856 to 1,645 s each on 16 vCPUs (AMD EPYC, Intel Xeon)."]}